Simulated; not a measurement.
{"formula": "NaGdW2O8", "space_group": "I-4", "property": "Mössbauer parameters", "of": {"nucleus": "155Gd"}, "method": {"name": "r²SCAN", "program": "dft", "known_error": "In our tests its isomer shifts missed 17 measured ones by 0.02 mm/s on average, of a range of 0.7."}, "notes": ["The parameters are for atoms at rest. Velocities are for the γ ray of 86.5 keV. The coupling is eQVzz, for the ground level's tabulated quadrupole moment Q of +1270 mb (Stone, IAEA, INDC(NDS)-0833, 2021).", "The isomer shift is against a source in SmPd₃, from the density at the nucleus by a straight line that is fitted to the measured shifts of 17 sites. Thirteen of those sites are in closely related silicides, and none is in an oxide. In our tests on three metals, Vzz was 0.4 to 1.6 times the measured one.", "Spin–orbit coupling is left out, which can move the gradients at and beside Gd and W. In our tests it moved some heavy elements' by next to nothing, and Bi's in Bi₂Se₃ by over half.", "The gradients are those of the magnetic state, whose order, uneven filling of the orbitals or slight distortion can give a site a gradient or an asymmetry that the structure's symmetry forbids.", "The remaining notes are on the crystal's structure and ground state.", "In a wide-gap oxide of Ti, V, Nb, Ta, Mo or W, the gap in r²SCAN is typically 0 to 15% below the measured edge of absorption, by our tests.", "r²SCAN can choose the wrong magnetic order, or give one to a crystal that really has none."], "caution": "The crystal's structure or ground state is in some doubt; see the notes after the results.", "structure": {"cell": {"a": 5.238, "c": 11.292}, "sites": [["Na", "2a", 0, 0, 0], ["Gd", "2c", 0, 0.5, 0.25], ["W", "2b", 0, 0, 0.5], ["W", "2d", 0, 0.5, 0.75], ["O", "8g", 0.1482, 0.2405, 0.4109], ["O", "8g", 0.1612, 0.7412, 0.8335]], "relaxed_in": "r²SCAN", "starting_structure": "a calculated one, made by putting other elements into a structure from the Materials Project or the Crystallography Open Database and relaxing it with the learned potential PET-OMat"}, "values": {"sites": {"Gd": {"isomer_shift_mm_per_s": 0.59, "quadrupole_coupling_mm_per_s": -3.45, "Vzz_1e21_V_per_m2": -7.84, "asymmetry": 0, "Vzz_axis": "along c"}}}, "ground_state": {"method": "r²SCAN", "program": "dft", "energy_above_hull_meV_per_atom": 0, "magnetic_order": "ferromagnetic", "kind_of_order_is_decided_in_this_method": false}, "notes_on_the_results": {"notes": ["No hyperfine field is given, since in our tests at Eu and Gd its contact part was 3 to 8 times the whole measured field.", "The remaining notes are on the crystal's structure and ground state.", "The magnetic order is undecided, since the lowest states are too close to rank with confidence."]}, "run_times": {"this_property": ["r²SCAN single point with electric field gradients (12 atoms, 256 k-points, spin-polarised): 1.8 min on 4 vCPUs (Intel Xeon)."]}}